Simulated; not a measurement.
{"formula": "La4CNF2", "space_group": "P2/m", "property": "optical response and colour of a metal", "method": {"name": "r²SCAN", "program": "dft", "known_error": "In our tests on 21 metals, its reflectance near 633 nm missed the measured one by 4 percentage points in the median, but by 19 to 28 in copper, TiN and AuAl₂, and in an earlier test by 38 in VN."}, "notes": ["The spectrum is that of independent particles, without local fields or spin–orbit coupling. The free electrons' damping isn't calculated, but taken as 0.1 eV. The transitions between bands are smeared by 0.1 eV, and their lifetimes, which would smooth peaks and dips, are left out.", "A reflectance is a flat surface's at normal incidence, and the colour is that of its mirror reflection in daylight. They and ε are means over polarisations. The film is free-standing and has that mean ε, and the sunlight is AM1.5G. The sphere is far smaller than the wavelength, and a value for a range is a mean over photon energy. The dip is the lowest clear local minimum from 390 to 750 nm, and its place is only rough.", "r²SCAN misplaces the f levels of La, so the transitions from or to them are unreliable.", "The lowest plasmon is taken as the first energy at which ε₁ rises through zero with an ε₂ under 2, or under 5 if that zero is sharp. The strongest peak of energy loss can lie far higher. Over 8 eV ε₁ often grazes zero, so the plasmon can be many eV wide, and another zero could have counted. Its energy hasn't been tested against measurement."], "structure": {"cell": {"a": 6.444, "b": 3.737, "c": 6.653, "beta": 108.95}, "sites": [["La", "2m", 0.2614, 0, 0.7771], ["La", "2n", 0.2455, 0.5, 0.2264], ["C", "1a", 0, 0, 0], ["N", "1e", 0.5, 0.5, 0], ["F", "1f", 0, 0.5, 0.5], ["F", "1g", 0.5, 0, 0.5]], "relaxed_in": "r²SCAN", "starting_structure": "a calculated one from the Alexandria database"}, "values": {"unscreened_plasma_energy_of_free_electrons_eV": 4.02, "least_unscreened_plasma_energy_over_polarisations_eV": 2.97, "polarisation_of_plasmon_and_onset": "in the direction in which the crystal conducts best", "lowest_plasmon_eV": 11.54, "interband_onset_eV": null, "reflectance_percent": {"450 nm": 17, "550 nm": 22, "633 nm": 35, "650 nm": 37}, "permittivity_at_633_nm": {"ε1": -1.1, "ε2": 3.9}, "dip_in_reflectance": {"wavelength_nm": 470, "reflectance_percent": 17}, "interband_ε2": {"0.5 eV": 39, "0.75 eV": 19, "1 eV": 23, "1.25 eV": 9.4, "1.5 eV": 4.2, "2 eV": 3.7, "3 eV": 3.2, "5 eV": 6.2}, "plasmonic_quality_−ε1/ε2_at_633_nm": 0.27, "colour_CIELAB": {"L*": 56, "a*": 12, "b*": 13, "C*": 18}, "sunlight_absorbed_by_an_opaque_piece_percent": 48, "daylight_through_a_10_nm_film_percent": 70, "width_of_hyperbolic_range_eV": 0.11, "absorption_of_a_small_sphere_in_water_um2_per_um3": {"400 to 700 nm": 26, "700 to 1350 nm": 16}, "mean_interband_ε2_from_800_to_2500_nm": 17}, "ground_state": {"method": "r²SCAN", "program": "dft", "energy_above_hull_meV_per_atom": 38, "magnetic_order": "none"}, "notes_on_the_results": {"notes": ["The free electrons' plasma energy is 4.02 eV (4.5 along a, 4.4 along b and 3.0 perpendicular to the ab plane). The plasmon is given for light polarised in the direction in which the crystal conducts best. That polarisation's ε₁ first rises through zero at 2.11 eV, but with an ε₂ of 3.3 that is too damped to count as a plasmon. With such a loss a zero counts only if its width is under a fifth of its energy, and this one's width is 1.24 eV. The lowest zero that is sharp, or has little loss, is the plasmon at 11.54 eV.", "Up to 8 eV, the mean ε₂ of the transitions between bands has a local peak of 7.5 at 4.0 eV. For light polarised in the direction in which the crystal conducts best, the ε₂ of the transitions between bands is already over 1 at 0.3 eV, the lowest energy that is looked at, so no onset is given. A clear window, in which it stays under 1 just above the plasmon, is looked for only where the plasmon lies under 5 eV.", "At 633 nm, depending on the polarisation, the reflectance runs from 32 to 37%, a contrast of 5 points.", "Between 0.5 and 5 eV, a small sphere of it in water absorbs with its most prominent peak at 1.72 eV, where its cross-section for each volume is 61 μm² per μm³ and ε is −3.4 + 2.4i for the polarisation that absorbs most. The sphere's plasmon needs ε₁ near −3.5 and a small ε₂.", "From 0.65 eV to 0.76 eV the crystal is hyperbolic: ε₁ is negative for one polarisation and positive for another, and in both larger in size than ε₂. The loss matters least at 0.68 eV, where ε is −60 + 31i along a and 17 + 15i perpendicular to the ab plane. Its lower end is set by the positive ε₁, and just beyond it ε is 13 + 13i perpendicular to the ab plane. Its upper end is set by the positive ε₁, and just beyond it ε is 24 + 25i perpendicular to the ab plane."]}, "run_times": {"this_property": ["r²SCAN single point with independent-particle optics (8 atoms, 384 k-points, 192-point k-mesh for the optics, 128 bands, k·p interpolation between the k-points): 1.7 min on 4 vCPUs (Intel Xeon)."]}}